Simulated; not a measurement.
{"formula": "CeMo3(BO3)4", "space_group": "R32", "property": "band gap", "method": {"name": "HSE06, without phonons or spin–orbit coupling", "program": "dft", "known_error": "In our one test on a magnet of a 4d or 5d metal HSE06's gap was about 2 eV wider than the measured one, and in 44 magnetic insulators of 3d metals it missed by 0.7 eV on average."}, "notes": ["Whether the gap is direct is judged in the zone of the magnetic cell, which is twice as large as the crystal's primitive cell and folds its bands.", "Excitations within a partly filled d shell can absorb light far below this gap.", "An atomic sphere holds only a third to three quarters of a 4d or 5d ion's spin.", "The remaining notes are on the crystal's structure and ground state.", "The gap in r²SCAN+U may be too narrow, but a U on Mo or W can also open a gap in a crystal that is really a metal.", "r²SCAN+U can choose the wrong magnetic order, or give one to a crystal that really has none."], "caution": "Some of these results are doubtful; see the notes after them.", "structure": {"cell": {"a": 9.854, "c": 8.031}, "sites": [["Ce", "3a", 0, 0, 0], ["Mo", "9d", 0.5525, 0, 0], ["B", "3b", 0, 0, 0.5], ["B", "9e", 0.4448, 0, 0.5], ["O", "9e", 0.5853, 0, 0.5], ["O", "9e", 0.8606, 0, 0.5], ["O", "18f", 0.0229, 0.2141, 0.177]], "relaxed_in": "r²SCAN+U (U = 1 eV on Ce and 2.7 eV on Mo)", "starting_structure": "a calculated one from the Alexandria database"}, "values": {"band_gap_eV": 3.94, "gap_type": "indirect", "least_direct_gap_eV": 3.99, "sizes_of_the_largest_moments_within_atomic_spheres_μB": {"Mo": 1.75, "Ce": 0.95}}, "ground_state": {"method": "r²SCAN+U", "program": "dft", "energy_above_hull_meV_per_atom": 27, "band_gap_eV": 2.08, "magnetic_order": "antiferromagnetic"}, "notes_on_the_results": {"notes": ["HSE06 can hold up moments and open a false gap in a compound of a 4d or 5d metal that is really a metal, as many ruthenates and molybdates are.", "The remaining notes are on the crystal's structure and ground state.", "A U works against bonds between atoms of Mo or W, and favours moments in their place. In this crystal, atoms of Mo or W have moments, and their polyhedra share edges or faces. Not all such neighbours really bond. But if these do, their moments, their couplings and the gap may be false, and a form with shorter bonds may be more stable. An oxide may also seem much more stable than it is: of 36 with such moments, the U lowered the energy above the hull in 28, and by over 100 meV per atom in 11."]}, "run_times": {"this_property": ["HSE06 single point with band energies (40 atoms, 18 k-points, bands at 4 k-points, spin-polarised): 31 min on 16 vCPUs (Intel Xeon)."]}}